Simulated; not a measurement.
{"formula": "ZrPd3Zn2", "space_group": "P-3m1", "property": "orbital make-up of the electronic states", "method": {"name": "r²SCAN, with Löwdin's projections of the states", "program": "our DFT code", "known_error": "In our tests on 61 crystals, our DFT code and VASP agreed within 0.05 eV on a centre and 1 point on a share nine times in ten, but another choice of orbitals often changes a share by 10 to 60% of itself, and typically moves a centre by 0.1 eV, or by 0.3 for an early metal's d and 0.7 for a metal's p."}, "notes": ["Our DFT code projects the states on free atoms' orbitals, made orthogonal by Löwdin's method, and our own script averages over energy, so counts and shares are approximate.", "A shell's centre is the mean energy of the middle 80% of its filled states, over all its element's atoms, and its marks are the means around their 10% and 90% points. Its count includes its share of the bonds, so a formally empty shell has one too.", "In our tests against measurement (in arXiv:1505.05245 and arXiv:2007.11150), r²SCAN put the d states of Zn and Cd 1.6 to 3.2 eV too high.", "Energies are from the Fermi level, and states are counted down to −12 eV, or −17 for Zr 4d and Zn 3d. A shell may have gaps between its marks, so its centre is a mean and needn't be a level. Weight in a distant band can pull a mark far out, and the centre too.", "Densities of states are of both spins, and are converged to about 5%, except beside narrow peaks and in dips. Those at the Fermi level are averaged over about 0.1 eV, so beside a steep edge they take in its tail.", "The rest of the states lies in shells that aren't named, such as most elements' outer s, or in no orbital, as between the atoms. Most metals' empty p shells aren't projected on, so their neighbours' counts and shares take in part of that weight."], "structure": {"cell": {"a": 4.433, "c": 10.958}, "sites": [["Zr", "2d", "1/3", "2/3", 0.1742], ["Pd", "2c", 0, 0, 0.2695], ["Pd", "2d", "1/3", "2/3", 0.4237], ["Pd", "2d", "1/3", "2/3", 0.9201], ["Zn", "1a", 0, 0, 0], ["Zn", "1b", 0, 0, 0.5], ["Zn", "2d", "1/3", "2/3", 0.6651]], "relaxed_in": "r²SCAN", "starting_structure": "a calculated one from the Alexandria database"}, "values": {"filled_shells": {"Zr 4d": {"electrons_per_atom": 3.0, "centre_eV": -2.95, "lower_mark_eV": -5.7, "upper_mark_eV": -0.3}, "Pd 4d": {"electrons_per_atom": 9.4, "centre_eV": -3.54, "lower_mark_eV": -5.2, "upper_mark_eV": -2.2}, "Zn 3d": {"electrons_per_atom": 10.0, "centre_eV": -7.38, "lower_mark_eV": -7.6, "upper_mark_eV": -6.7}}, "states_at_the_fermi_level_per_eV_per_atom": 0.5, "mean_states_per_eV_per_atom_in_ranges_from_the_fermi_level": {"−1.5 to 0 eV": 0.38, "−0.3 to 0 eV": 0.53, "0 to 0.3 eV": 0.5, "0 to 1.5 eV": 0.46}, "shares_at_the_fermi_level_percent": {"Zr 4d": 36, "Pd 4d": 25, "Zn 3d": 1, "the rest": 39}, "states_at_the_fermi_level_per_eV_per_atom_of_its_element": {"Zr 4d": 1.08, "Pd 4d": 0.24, "Zn 3d": 0.008}}, "ground_state": {"method": "r²SCAN", "program": "our DFT code", "energy_above_hull_meV_per_atom": 43, "magnetic_order": "none"}, "notes_on_the_results": {"notes": ["Within 1.5 eV of the Fermi level the density of states, per eV and atom and averaged over about 0.1 eV, is highest (0.65) at −0.50 eV. Within 1.5 eV of the Fermi level it is lowest (0.21) at −1.25 eV."]}, "run_times": {"this_property": ["Our DFT code, r²SCAN single point with density of states (12 atoms, 324 k-points, 1,734-point k-mesh for the density of states): 41 s on 16 vCPUs (Intel Xeon)."]}}